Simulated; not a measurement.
{"formula": "AgPtPS2", "space_group": "Cmc2_1", "property": "spontaneous polarisation and its reversal", "method": {"name": "r²SCAN, with a search for a non-polar structure from which the Berry phase could be followed, at 0 K", "program": "The DFT code, with our own scripts for that search", "known_error": "In our tests on eight crystals a second program repeated the reference's energy within about 4 meV per atom, but those references all had sound paths to their crystals, and lay less than 200 meV per atom above them."}, "notes": ["The reference was relaxed with its symmetry held, and is given with its own axes, origin and order of sites.", "The search went on to far references, which take a large shear, or a shift of over 1.2 Å for some atom or 0.56 Å as a root mean square.", "References were sought only in the crystal's primitive cell. An antipolar order that needs a larger cell wasn't tried, and could lie far lower, even below the crystal.", "The values leave out spin–orbit coupling.", "The remaining notes are on the crystal's structure and ground state.", "r²SCAN puts Cu's and Ag's filled d levels too high, so such a compound's gap is typically 0.6 to 1.1 eV too narrow, and can close."], "caution": "Some of these results are doubtful; see the notes after them.", "values": {"spontaneous_polarisation_μC_per_cm2": null, "switching_barrier_upper_bound_meV_per_atom": null, "polar_well_depth_upper_bound_meV_per_atom": null, "ideal_switching_field_upper_bound_MV_per_cm": null, "reference_energy_above_the_crystal_meV_per_atom": 289, "reference_structure": {"space_group": "Cmcm", "cell": {"a": 3.718, "b": 17.473, "c": 6.495}, "sites": [["Ag", "4c", 0, 0.0036, 0.25], ["Pt", "4c", 0, 0.7245, 0.25], ["P", "4c", 0, 0.2979, 0.25], ["S", "4c", 0, 0.1386, 0.25], ["S", "4c", 0, 0.4108, 0.25]]}}, "structure": {"cell": {"a": 3.687, "b": 17.321, "c": 5.755}, "sites": [["Ag", "4a", 0, 0.0349, 0], ["Pt", "4a", 0, 0.311, 0.0117], ["P", "4a", 0, 0.2682, 0.4057], ["S", "4a", 0, 0.1011, 0.6066], ["S", "4a", 0, 0.3645, 0.6268]], "relaxed_in": "r²SCAN", "starting_structure": "a calculated one, made by putting other elements into a structure from the Materials Project or the Crystallography Open Database and relaxing it with the learned potential PET-OMat"}, "ground_state": {"method": "r²SCAN", "program": "dft", "energy_above_hull_meV_per_atom": 10, "magnetic_order": "none"}, "notes_on_the_results": {"notes": ["No polarisation or barrier is given. The reference is a non-polar structure halfway to the reversed crystal, but it has no gap, or one under 0.15 eV, in r²SCAN (whose gaps are usually too narrow). Each atom is taken straight to a nearby place of its kind in the reversed copy, so routes on which a group turns far, and most on which layers slide, aren't tried.", "With no path to it, a reference this high says little of how firmly the crystal is polar, and no depth is given for the polar well.", "A far one, in space group C2/c, lies 237 meV per atom above the crystal. It gives no polarisation, since it has no gap, or one under 0.15 eV, in r²SCAN (whose gaps are usually too narrow).", "A far one, in space group Cccm, lies 583 meV per atom above the crystal. It gives no polarisation, since it has no gap, or one under 0.15 eV, in r²SCAN (whose gaps are usually too narrow)."]}, "run_times": {"this_property": ["r²SCAN relaxation, 10 runs (10 atoms): from 9 s (200 k-points, 2 steps) to 27 s (135 k-points, 20 steps) on 16 vCPUs (AMD EPYC), summing to 2.9 min.", "r²SCAN single point, 2 runs (10 atoms): 25 s (480 k-points) and 27 s (450 k-points) on 4 vCPUs (AMD EPYC).", "r²SCAN single point (10 atoms, 560 k-points): 12 s on 16 vCPUs (AMD EPYC).", "The learned potential PET-OMat, screening of polarisation-switching paths (10 atoms, 2 paths): 20 s on 4 vCPUs (AMD EPYC).", "Together these used 54 vCPU-minutes."]}}